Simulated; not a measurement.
{"formula": "HgCdTe2", "space_group": "R3m", "property": "relaxed structure and formation energy", "method": {"name": "r²SCAN+rVV10", "program": "dft", "known_error": "On compounds with a large volume per atom in our tests, it missed measured formation enthalpies by 0.06 eV per atom and volumes by 1.7% on average. Its competing phases and elements may have used one too. Put on one zero, their energies agreed within 0.13 meV per atom in nine of ten, but about one magnetic run in fifty ended in another state."}, "notes": ["A learned potential took the relaxation's first steps, and DFT finished it. No distortion of lower symmetry was looked for, except any that an order of spins or orbitals brings, so the crystal may be unstable against one.", "The hull is built from a list of measured and predicted phases of these elements, in the same method. Most of those were relaxed by a learned potential and then loosely by DFT, which in a few left the potential's cell as it was.", "A label such as Te1 counts that element's sites, in the structure's order.", "The formation energy is relative to solid Hg, hcp Cd and trigonal Te.", "The relaxed crystal is itself among the listed phases, one from the Materials Project.", "With spin–orbit coupling a gap in r²SCAN+rVV10 is usually too narrow, so it needn't be nearer the real one than the gap without."], "caution": "Some of these results are doubtful; see the notes after them.", "structure": {"cell": {"a": 4.615, "c": 22.558}, "sites": [["Hg", "3a", 0, 0, 0], ["Cd", "3a", 0, 0, 0.4997], ["Te", "3a", 0, 0, 0.1255], ["Te", "3a", 0, 0, 0.6249]], "relaxed_in": "r²SCAN+rVV10", "before_relaxation": {"source": "a calculated one from the Materials Project", "space_group": "R3m", "cell": {"a": 4.647, "c": 22.75}, "sites": [["Hg", "3a", 0, 0, 0], ["Cd", "3a", 0, 0, 0.4998], ["Te", "3a", 0, 0, 0.1253], ["Te", "3a", 0, 0, 0.6248]]}}, "values": {"formation_energy_eV_per_atom": -0.335, "energy_above_hull_meV_per_atom": 4, "cohesive_energy_eV_per_atom": 2.1, "band_gap_eV": 0.17, "gap_is_direct": true, "least_direct_gap_eV": 0.17, "density_g_per_cm3": 6.8, "volume_Å3_per_atom": 34.67, "magnetic_order": "none", "formation_energy_with_spin_orbit_eV_per_atom": -0.34, "band_gap_with_spin_orbit_eV": 0.0, "states_at_fermi_level_with_spin_orbit_per_eV_per_atom": 0.008, "dimensions_of_bonding": 3, "is_polar": true, "nearest_neighbours_Å": {"Cd–Te": 2.82, "Hg–Te": 2.83}, "neighbours": {"Hg": "4 Te at 2.83 Å [HgTe₄ tetrahedron]", "Cd": "4 Te at 2.82 Å [CdTe₄ tetrahedron]", "Te1": "3 Cd at 2.82 Å and 1 Hg at 2.83 Å", "Te2": "1 Cd at 2.82 Å and 3 Hg at 2.83 Å"}, "lowest_mixture_of_other_formulas": [{"formula": "CdTe", "space_group": "F-43m", "share_of_atoms": 0.5, "formation_energy_eV_per_atom": -0.517, "structure_is_from": "the Materials Project"}, {"formula": "HgTe", "space_group": "F-43m", "share_of_atoms": 0.5, "formation_energy_eV_per_atom": -0.161, "structure_is_from": "the Materials Project"}], "energy_above_that_mixture_meV_per_atom": 4}, "notes_on_the_results": {"notes": ["The values with spin–orbit coupling rest on a further run, with no atom moved. All the others leave it out. The states at the Fermi level that it has with the coupling are averaged over about 0.1 eV, and the mesh of k-points doesn't resolve so few.", "With a gap as narrow as this crystal's, r²SCAN+rVV10 can put the wrong valley lowest, as it does in Ge.", "Through its 4 Te, Hg shares corners with 6 Hg (Hg–Te–Hg 109°) and 6 Cd. Through its 4 Te, Cd shares corners with 6 Hg and 6 Cd (Cd–Te–Cd 110°).", "Another structure of this formula, one built by analogy in space group I-42d, lies 1 meV per atom above the crystal, which counts as a tie, and has nearly the same volume.", "No moments survive from a start with parallel spins.", "The band gap is direct, at Γ.", "With spin–orbit coupling it has no gap, as the valence and conduction bands touch.", "In r²SCAN+rVV10, a gap as narrow as this crystal's is often half the real one, or less."]}, "run_times": {"relaxation_and_ground_state": ["The learned potential PET-MAD, first guess at the structure, which DFT may not use (4 atoms): 10 s on 4 vCPUs (AMD EPYC).", "r²SCAN+rVV10 single point, 5 runs (4 atoms): from 3 s (108 k-points, light settings) to 20 s (108 k-points, spin-polarised, light settings) on 4 vCPUs, summing to 46 s.", "r²SCAN+rVV10 relaxation (4 atoms, 196 k-points, 5 steps): 24 s on 4 vCPUs (Intel Xeon Platinum 8259CL).", "r²SCAN+rVV10 single point with band energies, 3 runs (4 atoms, 196 k-points): from 7 s to 19 s (both of those: bands at 3 k-points) on 4 vCPUs, summing to 44 s.", "r²SCAN+rVV10+SOC single point with band energies (4 atoms, 108 k-points, bands at 6 k-points): 30 s on 4 vCPUs (AMD EPYC 7R13).", "r²SCAN+rVV10+SOC single point with density of states (4 atoms, 1,323 k-points): 2.1 min on 16 vCPUs (Intel Xeon).", "Together these used 44 vCPU-minutes."]}}